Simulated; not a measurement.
{"formula": "V4AlSn", "space_group": "Cmmm", "property": "magnetic ground state among collinear orders", "method": {"name": "r²SCAN", "program": "dft", "known_error": "On metals of V to Ni other than oxides and halides in our tests, it told rightly whether a magnet has a net moment or is an antiferromagnet in 82 of 96, made strong magnets' net moments 14% too large on average, and gave moments to 13 of 22 that have no magnetic order. Its competing phases and elements may have used any of our builds. Put on one zero, their energies agreed within 0.13 meV per atom in nine of ten, but about one magnetic run in fifty ended in another state."}, "notes": ["The moments are spins alone, and a site's is that within a sphere whose radius is about 0.4 of its atom's shortest bond.", "A label such as V1 counts that element's sites, in the structure's order.", "The values with spin–orbit coupling rest on a further run, with no atom moved and the spins started along c. All the others leave it out.", "Plain r²SCAN's moments in the antiferromagnetic metals that we tested were about right where the measured ones are large, but 1 to 2 μB too high where those are about 2 μB or less. Plain r²SCAN also gives moments, small or large, to many metals that have no magnetic order."], "caution": "Some of these results are doubtful; see the notes after them.", "structure": {"cell": {"a": 4.575, "b": 8.813, "c": 4.556}, "sites": [["V", "4i", 0, 0.3157, 0], ["V", "4j", 0, 0.178, 0.5], ["Al", "2a", 0, 0, 0], ["Sn", "2c", 0.5, 0, 0.5]], "relaxed_in": "r²SCAN", "starting_structure": "a calculated one from the Alexandria database"}, "values": {"magnetic_order": "antiferromagnetic", "kind_of_order_is_decided_in_this_method": true, "net_moment_μB_per_formula_unit": 0.0, "site_moments_μB": {"V1": [1.4, -1.4], "V2": [1.31, -1.31]}, "with_spin_orbit": {"sizes_of_spin_moments_μB": {"V": 1.35}}, "without_it_on_the_same_k_points": {"sizes_of_spin_moments_μB": {"V": 1.35}}, "list_of_orders": [{"order": "the ground state's order (spins opposed in all of the V1–V1 pairs at 2.56 Å, all of the V1–V2 pairs at 2.58 Å and all of the V2–V2 pairs at 3.14 Å)", "energy_meV_per_magnetic_atom": -61}, {"order": "spins opposed in all of the V1–V1 pairs at 2.56 Å, all of the V1–V2 pairs at 2.58 Å and none of the V2–V2 pairs at 3.14 Å (0.9 μB on V)", "energy_meV_per_magnetic_atom": -14.7}, {"order": "spins opposed in all of the V1–V1 pairs at 2.56 Å, none of the V1–V2 pairs at 2.58 Å and all of the V2–V2 pairs at 3.14 Å (0.5 μB on V)", "energy_meV_per_magnetic_atom": -3.4}, {"order": "no moments", "energy_meV_per_magnetic_atom": 0}]}, "ground_state": {"method": "r²SCAN", "program": "dft", "energy_above_hull_meV_per_atom": 38}, "notes_on_the_results": {"notes": ["By their coarse meshes of k-points, the list's energies can be several meV off.", "Spins are opposed in all of the V1–V1 pairs at 2.56 Å and in all of the V1–V2 pairs at 2.58 Å. The spins form alternating (010) layers, 1.2 to 3.2 Å apart.", "This is the lowest state found from 34 collinear starts. The list's distances and energies, per V, are from rougher runs with fewer k-points, on one structure close to the final one. With the two compared states relaxed and with the full k-points, this state lies 31 meV per V below the state without moments."]}}